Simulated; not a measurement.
{"formula": "TaNbCAs", "space_group": "P-6m2", "property": "relaxed structure and formation energy", "method": {"name": "r²SCAN", "program": "dft", "known_error": "On compounds other than oxides and halides in our tests, it missed measured formation enthalpies by 0.06 eV per atom and volumes by 1.6% on average. Its competing phases and elements may have used any of our builds. Put on one zero, their energies agreed within 0.13 meV per atom in nine of ten, but about one magnetic run in fifty ended in another state."}, "notes": ["A learned potential took the relaxation's first steps, and DFT finished it. No distortion of lower symmetry was looked for, except any that an order of spins or orbitals brings, so the crystal may be unstable against one.", "The values with spin–orbit coupling rest on a further run, with no atom moved. All the others leave it out.", "The hull is built from a list of measured and predicted phases of these elements, in the same method. Most of those were relaxed by a learned potential and then loosely by DFT, which in a few left the potential's cell as it was.", "In our tests the cohesive energies of 22 transition metals missed by 0.4 eV per atom on average, and a compound carries its elements' errors in proportion.", "The states at the Fermi level are averaged over about 0.1 eV.", "A label such as As1 counts that element's sites, in the structure's order.", "The formation energy is relative to bcc Ta, bcc Nb, graphite and black As (not its usual form).", "Our list of phases has no other structure of this formula, so none was compared."], "values": {"formation_energy_eV_per_atom": -0.714, "energy_above_hull_meV_per_atom": 26, "cohesive_energy_eV_per_atom": 6.93, "band_gap_eV": 0.0, "states_at_fermi_level_per_eV_per_atom": 0.31, "unenhanced_sommerfeld_coefficient_mJ_per_K2_per_mol_of_atoms": 0.73, "density_g_per_cm3": 10.48, "volume_Å3_per_atom": 14.29, "magnetic_order": "none", "formation_energy_with_spin_orbit_eV_per_atom": -0.711, "band_gap_with_spin_orbit_eV": 0.0, "states_at_fermi_level_with_spin_orbit_per_eV_per_atom": 0.31, "dimensions_of_bonding": 3, "is_polar": false, "nearest_neighbours_Å": {"Ta–C": 2.21, "Nb–C": 2.24, "Nb–As": 2.67, "Ta–As": 2.67}, "neighbours": {"Ta": "3 C at 2.21 Å, 3 As at 2.67 Å, 3 Nb at 2.95 Å and 7 Ta (6 at 3.34 and 1 at 3.68 Å) [TaC₃As₃ octahedron, angles 78 to 98°]", "Nb": "3 C at 2.24 Å, 3 As at 2.67 Å, 3 Ta at 2.95 Å and 6 Nb at 3.34 Å [NbC₃As₃ octahedron, angles 77 to 96°]", "C": "3 Ta at 2.21 Å and 3 Nb at 2.24 Å", "As1": "6 Nb at 2.67 Å", "As2": "6 Ta at 2.67 Å"}, "lowest_mixture_of_other_formulas": [{"formula": "NbAs", "space_group": "I4_1md", "share_of_atoms": 0.5, "formation_energy_eV_per_atom": -0.792, "structure_is_from": "the Materials Project"}, {"formula": "TaC", "space_group": "Fm-3m", "share_of_atoms": 0.5, "formation_energy_eV_per_atom": -0.688, "structure_is_from": "the Materials Project"}], "energy_above_that_mixture_meV_per_atom": 26}, "structure": {"cell": {"a": 3.34, "c": 11.829}, "sites": [["Ta", "2g", 0, 0, 0.3444], ["Nb", "2h", "1/3", "2/3", 0.156], ["C", "2i", "2/3", "1/3", 0.2529], ["As", "1a", 0, 0, 0], ["As", "1d", "1/3", "2/3", 0.5]], "relaxed_in": "r²SCAN", "before_relaxation": {"source": "a calculated one from the Open Quantum Materials Database", "space_group": "P-6m2", "cell": {"a": 3.34, "c": 11.988}, "sites": [["Ta", "2g", 0, 0, 0.3441], ["Nb", "2h", "1/3", "2/3", 0.1557], ["C", "2i", "2/3", "1/3", 0.2526], ["As", "1a", 0, 0, 0], ["As", "1d", "1/3", "2/3", 0.5]]}}, "notes_on_the_results": {"notes": ["Through its 3 C and 3 As, Ta shares a face with 1 Ta, edges with 6 Ta and 3 Nb, and corners with 6 Ta (Ta–As–Ta 138°) and 3 Nb. Through its 3 C and 3 As, Nb shares a face with 1 Nb, edges with 3 Ta and 6 Nb, and corners with 3 Ta and 6 Nb (Nb–As–Nb 138°).", "No lower state came from starting with parallel or opposed spins."]}, "run_times": {"relaxation_and_ground_state": ["The learned potential PET-MAD, first guess at the structure, which DFT may not use (8 atoms): 12 s on 4 vCPUs (AMD EPYC).", "r²SCAN single point, 11 runs: from 8 s (8 atoms, 363 k-points, light settings) to 35 s (8 atoms, 1,125 k-points) on 4 vCPUs, summing to 2.9 min.", "r²SCAN single point, 2 runs (16 atoms, spin-polarised, light settings): 15 s (162 k-points) and 18 s (288 k-points) on 16 vCPUs (AMD EPYC).", "r²SCAN relaxation (8 atoms, 484 k-points, 5 steps): 24 s on 4 vCPUs (AMD EPYC).", "r²SCAN single point with band energies (8 atoms, 576 k-points, bands at 184 k-points): 25 s on 4 vCPUs (AMD EPYC).", "r²SCAN single point with density of states (8 atoms, 243 k-points, 1,944-point k-mesh for the density of states): 17 s on 4 vCPUs (AMD EPYC).", "r²SCAN+SOC single point with density of states (8 atoms, 243 k-points, 1,944-point k-mesh for the density of states): 21 s on 16 vCPUs (Intel Xeon).", "Together these used 31 vCPU-minutes."]}}